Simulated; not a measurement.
{"material": "amorphous Hf₆₀Mg₂₃Ti₁₂Si₅ oxide", "family": "amorphous high-κ oxides", "design": {"base": "Hf", "second": "Si", "second_percent": 5, "third": "Mg", "third_percent": 23, "fourth": "Ti", "fourth_percent": 12, "nitrogen": 0}, "nominal_atomic_percent": {"Hf": 21.66, "Mg": 8.3, "O": 63.9, "Si": 1.81, "Ti": 4.33}, "method": "One cell of this glass, which learned potentials quenched from the melt and DFT then relaxed. One cell's values scatter about the glass's. Springs kept the hot anions from pairing. So fast a quench leaves more disorder than a real glass has, and the composition may really crystallise or unmix. VASP then calculated the cells in r²SCAN+rVV10 at one k-point, without spin. A cell counts as relaxed if no force is over 0.15 eV/Å. A learned potential proposes how the ions follow a strain or a field, and directions in which it slides are pinned. That can leave one cell's modulus a fifth too high. The moduli are Voigt's averages, an upper bound. Neighbours are counted within 1.32 times the cation's usual distance to its three nearest anions, and their means are over the cations. The mean bond length averages each kind of bond's median. The formation energy is from the elements' crystals and molecules, whose runs had their own cutoff and k-meshes, with no correction. The electrons' responses are plain r²SCAN's. The spectrum is of independent electrons on a finer mesh, with the empty bands raised by HSE06's shift. Tauc's line is fitted where α is 30,000 to 200,000 per cm, and no gap is given where it ends well below the cells' lowest transitions. The index is at 633 nm, from ε∞ in a finite field, with that spectrum's dispersion.", "check_against_measurements": {"summary": "Against measurements on dense films and bulk glasses of oxides and oxynitrides, this method's mean error, and its root-mean-square error in a change, were: density 1% low and 5% (45 cases); Young's modulus 18% low and 21% (29 cases); index 1% high and 3% (34 cases); dielectric constant κ 3% low and 37% (76 cases); Tauc gap 13% low and 23% (31 cases, and 1 with no value). Over amorphous materials of all sorts, they were 1% high and 2% for 50 bond lengths, and 1% high and 13% for 53 coordination numbers. No formation energy or thermal conductivity was compared.", "properties": {"density": {"bar": "met", "least_change_taken_as_resolved": "12%"}, "Young's modulus": {"bar": "missed, with an error in a change of 21% (23% among films), against a bar of 11% and 64% for predicting no change", "least_change_taken_as_resolved": "26%"}, "refractive index": {"bar": "missed, with an error in a change of 4.1% among films, against a bar of 3.5% and 19% for predicting no change", "least_change_taken_as_resolved": "7%"}, "dielectric constant κ": {"bar": "missed, with an error in a change of 37% (45% among films), against a bar of 15% and 90% for predicting no change", "least_change_taken_as_resolved": "57%"}, "Tauc gap": {"bar": "missed, with an error in a change of 23%, against a bar of 9% and 39% for predicting no change", "least_change_taken_as_resolved": "26%"}, "mean bond length": {"bar": "missed, with an error in a change of 2.7% among films, against a bar of 2% and 22% for predicting no change", "least_change_taken_as_resolved": "4%"}, "mean coordination number": {"bar": "missed, with an error in a change of 13% (15% among films), against a bar of 10% and 69% for predicting no change", "least_change_taken_as_resolved": "17%"}}}, "atoms_in_the_cell": {"Hf": 21, "Mg": 8, "O": 62, "Si": 2, "Ti": 4}, "density_g_per_cm3": 7.296, "youngs_modulus_gpa": 143.016, "mean_coordination": 5.857, "mean_bond_length_angstrom": 2.051, "formation_energy_ev_per_atom": -3.498, "static_dielectric_constant": 17.836, "refractive_index": 2.015, "bulk_modulus_gpa": 129.328, "shear_modulus_gpa": 54.35, "electronic_dielectric_constant": 3.941, "hse06_gap_between_levels_at_gamma_ev": 4.744, "failures": [], "structure_from_the_learned_potential": {"cubic_cell_side_angstrom": 10.584, "positions_angstrom": {"Hf": [[1.2, 5.52, 2.941], [4.039, 3.425, 5.079], [8.926, 7.284, 8.819], [8.621, 6.482, 1.879], [7.132, 4.71, 5.172], [1.441, 1.835, 3.952], [3.733, 2.859, 1.445], [6.539, 2.393, 7.008], [5.788, 8.218, 2.649], [0.423, 9.193, 7.074], [0.941, 8.739, 3.381], [6.902, 0.586, 2.182], [9.815, 0.985, 1.455], [4.255, 10.407, 0.379], [8.509, 3.696, 9.495], [5.849, 9.373, 5.822], [10.117, 3.566, 5.813], [8.73, 0.433, 5.332], [8.76, 0.162, 9.115], [8.866, 7.453, 5.089], [3.453, 8.922, 8.366]], "Mg": [[5.174, 5.578, 0.927], [3.115, 7.848, 0.917], [1.74, 0.667, 9.561], [6.509, 8.226, 10.208], [0.6, 3.779, 0.729], [1.276, 6.38, 6.429], [0.363, 8.841, 0.197], [3.893, 10.57, 3.781]], "O": [[6.818, 4.427, 7.287], [1.93, 10.437, 3.939], [1.546, 7.393, 1.936], [0.694, 2.124, 2.14], [3.538, 2.122, 3.439], [2.024, 2.268, 8.351], [2.841, 1.337, 0.486], [10.087, 3.094, 7.943], [1.456, 4.446, 9.509], [7.862, 9.126, 5.594], [6.847, 0.575, 6.288], [0.637, 3.916, 4.182], [10.452, 1.593, 5.162], [10.204, 5.159, 1.726], [6.864, 6.682, 8.855], [2.029, 7.844, 7.404], [7.706, 2.459, 2.244], [0.058, 9.742, 1.938], [8.244, 2.737, 5.752], [7.654, 7.686, 3.34], [2.489, 2.22, 5.735], [1.227, 4.493, 6.862], [5.961, 3.002, 4.932], [4.627, 8.593, 9.991], [7.458, 4.488, 0.531], [4.107, 0.31, 8.756], [3.015, 4.808, 4.03], [4.349, 6.683, 2.525], [6.585, 6.937, 1.168], [6.207, 9.54, 1.14], [9.975, 7.289, 6.878], [4.397, 3.811, 10.294], [3.578, 6.281, 10.492], [4.544, 2.634, 7.085], [4.209, 5.564, 7.914], [4.857, 8.077, 4.565], [10.094, 7.04, 3.459], [8.092, 0.464, 0.496], [3.815, 9.368, 2.083], [7.567, 4.944, 3.114], [9.575, 0.126, 7.222], [7.63, 1.949, 8.689], [9.684, 2.752, 0.091], [7.089, 6.68, 5.969], [10.315, 8.795, 8.897], [5.41, 3.978, 2.114], [2.3, 9.288, 10.193], [8.675, 0.392, 3.284], [9.216, 7.54, 0.285], [5.099, 8.167, 7.29], [9.11, 5.252, 5.363], [2.009, 7.03, 4.58], [10.505, 0.334, 10.202], [4.16, 0.005, 5.94], [10.332, 9.149, 5.072], [9.346, 5.389, 9.046], [5.237, 1.364, 1.33], [1.951, 10.389, 7.62], [5.923, 10.183, 3.724], [7.719, 9.107, 8.944], [2.265, 4.294, 1.642], [5.035, 5.38, 5.335]], "Si": [[7.029, 3.865, 1.993], [1.051, 3.55, 8.205]], "Ti": [[5.867, 6.266, 7.433], [3.349, 4.948, 9.413], [3.286, 1.2, 7.149], [3.857, 6.474, 4.283]]}}, "structure_relaxed_by_dft": {"cubic_cell_side_angstrom": 10.566, "positions_angstrom": {"Hf": [[1.195, 5.515, 2.931], [4.04, 3.418, 5.075], [8.916, 7.282, 8.798], [8.603, 6.466, 1.877], [7.129, 4.695, 5.17], [1.439, 1.835, 3.932], [3.73, 2.851, 1.441], [6.525, 2.382, 7.002], [5.767, 8.194, 2.642], [0.422, 9.183, 7.061], [0.938, 8.733, 3.363], [6.883, 0.572, 2.181], [9.772, 1.009, 1.452], [4.257, 10.393, 0.367], [8.477, 3.71, 9.457], [5.849, 9.354, 5.81], [10.098, 3.559, 5.792], [8.714, 0.448, 5.328], [8.744, 0.177, 9.106], [8.85, 7.445, 5.071], [3.458, 8.906, 8.352]], "Mg": [[5.15, 5.561, 0.921], [3.105, 7.84, 0.909], [1.734, 0.663, 9.554], [6.506, 8.202, 10.193], [0.593, 3.764, 0.729], [1.27, 6.374, 6.417], [0.362, 8.83, 0.211], [3.887, 10.553, 3.776]], "O": [[6.82, 4.411, 7.287], [1.928, 10.421, 3.933], [1.524, 7.392, 1.908], [0.705, 2.122, 2.114], [3.532, 2.127, 3.437], [2.013, 2.26, 8.336], [2.842, 1.338, 0.48], [10.054, 3.088, 7.92], [1.444, 4.427, 9.501], [7.854, 9.118, 5.581], [6.827, 0.573, 6.274], [0.635, 3.906, 4.159], [10.439, 1.595, 5.148], [10.181, 5.146, 1.717], [6.859, 6.658, 8.855], [2.031, 7.831, 7.392], [7.723, 2.444, 2.215], [0.041, 9.741, 1.943], [8.231, 2.724, 5.747], [7.633, 7.668, 3.339], [2.479, 2.209, 5.723], [1.228, 4.481, 6.845], [5.961, 2.988, 4.919], [4.623, 8.561, 9.982], [7.455, 4.498, 0.531], [4.114, 0.308, 8.757], [3.004, 4.798, 4.035], [4.327, 6.655, 2.519], [6.558, 6.917, 1.172], [6.203, 9.515, 1.139], [9.959, 7.288, 6.867], [4.404, 3.815, 10.281], [3.558, 6.27, 10.467], [4.534, 2.628, 7.068], [4.203, 5.548, 7.9], [4.855, 8.04, 4.567], [10.072, 7.023, 3.443], [8.066, 0.451, 0.491], [3.813, 9.342, 2.086], [7.565, 4.926, 3.116], [9.561, 0.128, 7.207], [7.605, 1.948, 8.683], [9.646, 2.755, 0.073], [7.085, 6.671, 5.972], [10.305, 8.789, 8.889], [5.41, 3.964, 2.116], [2.302, 9.283, 10.173], [8.651, 0.396, 3.285], [9.184, 7.529, 0.283], [5.104, 8.15, 7.29], [9.096, 5.249, 5.357], [1.99, 7.019, 4.559], [10.484, 0.345, 10.19], [4.147, 10.552, 5.938], [10.321, 9.132, 5.057], [9.348, 5.39, 9.016], [5.228, 1.365, 1.347], [1.954, 10.373, 7.612], [5.904, 10.15, 3.728], [7.704, 9.096, 8.917], [2.266, 4.292, 1.639], [5.039, 5.356, 5.329]], "Si": [[7.031, 3.853, 1.985], [1.036, 3.544, 8.191]], "Ti": [[5.865, 6.265, 7.426], [3.337, 4.935, 9.392], [3.266, 1.198, 7.128], [3.847, 6.457, 4.28]]}}, "run_times": ["melt and quench on the learned potential PET-MAD-S 1.6 (with VASP's single points, to correct its pressure), 6 runs (97 to 102 atoms): 5,186 to 7,651 s each on 4 vCPUs (AMD EPYC).", "r²SCAN+rVV10 relaxation in VASP, 6 runs (97 to 102 atoms): 378 to 1,944 s each on 16 vCPUs (AMD EPYC, Intel Xeon).", "r²SCAN response to a field in VASP, 4 runs (97 to 102 atoms): 788 to 1,543 s each on 16 vCPUs (AMD EPYC, Intel Xeon).", "r²SCAN+rVV10 force constants in VASP, 4 runs (97 to 102 atoms): 748 to 961 s each on 16 vCPUs (AMD EPYC).", "r²SCAN+rVV10 elastic constants in VASP, 6 runs (97 to 102 atoms): 802 to 1,901 s each on 16 vCPUs (AMD EPYC, Intel Xeon).", "HSE06 levels in VASP, 4 runs (97 to 102 atoms): 127 to 224 s each on 16 vCPUs (AMD EPYC, Intel Xeon).", "r²SCAN optical spectrum in VASP, 4 runs (97 to 102 atoms): 466 to 916 s each on 16 vCPUs (AMD EPYC, Intel Xeon)."]}